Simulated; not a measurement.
{"formula": "Ba2Ga5Ge3", "space_group": "Ibam", "property": "electric field gradients and quadrupole couplings", "method": {"name": "r²SCAN", "program": "dft", "known_error": "In our tests on 74 crystals, 83 quadrupole couplings of various elements lay typically 10% from the measured ones, and within 25% four times in five, though small ones can be far off."}, "notes": ["The gradients are for atoms at rest. Vzz is the tensor's principal value of largest size. A coupling is the size of eQVzz/h, for the isotope's tabulated quadrupole moment Q (Stone, IAEA, INDC(NDS)-0833, 2021). A site's number counts its element's sites in the structure's order."], "caution": "Some of these results are doubtful; see the notes after them.", "structure": {"cell": {"a": 10.091, "b": 13.485, "c": 6.723}, "sites": [["Ba", "8j", 0.2499, 0.3744, 0], ["Ga", "4a", 0, 0, 0.25], ["Ga", "8g", 0, 0.2493, 0.25], ["Ga", "8j", 0.1199, 0.627, 0], ["Ge", "4b", 0.5, 0, 0.25], ["Ge", "8j", 0.123, 0.1232, 0]], "relaxed_in": "r²SCAN", "starting_structure": "a calculated one from the Alexandria database"}, "values": {"sites": {"Ba": {"Vzz_1e21_V_per_m2": 2.31, "asymmetry": 0.18, "isotope": "137Ba", "quadrupole_coupling_size_MHz": 13.2, "highest_NQR_line_MHz": 6.63}, "Ga1": {"Vzz_1e21_V_per_m2": -3.77, "asymmetry": 0.04, "Vzz_axis": "along a", "isotope": "69Ga", "quadrupole_coupling_size_MHz": 15.6, "highest_NQR_line_MHz": 7.79}, "Ga2": {"Vzz_1e21_V_per_m2": -5.71, "asymmetry": 0.02, "Vzz_axis": "at 53° to its shortest bond (to Ga)", "isotope": "69Ga", "quadrupole_coupling_size_MHz": 23.6, "highest_NQR_line_MHz": 11.8}, "Ga3": {"Vzz_1e21_V_per_m2": 1.02, "asymmetry": 0.38, "Vzz_axis": "at 27° to its shortest bond (to Ge)", "isotope": "69Ga", "quadrupole_coupling_size_MHz": 4.22, "highest_NQR_line_MHz": 2.16}, "Ge1": {"Vzz_1e21_V_per_m2": -9.42, "asymmetry": 0.21, "isotope": "73Ge", "quadrupole_coupling_size_MHz": 44.6, "highest_NQR_line_MHz": 7.41}, "Ge2": {"Vzz_1e21_V_per_m2": -1.3, "asymmetry": 0.25, "isotope": "73Ge", "quadrupole_coupling_size_MHz": 6.17, "highest_NQR_line_MHz": 1.02}}}, "ground_state": {"method": "r²SCAN", "program": "dft", "energy_above_hull_meV_per_atom": 66, "magnetic_order": "none"}, "notes_on_the_results": {"notes": ["By Löwdin's projections, Ga1's p orbital along the axis of Vzz holds 0.70 electrons, and the two across it 0.59 each on average; Ga2's p orbital along the axis of Vzz holds 0.74 electrons, and the two across it 0.59 each on average; Ga3's p orbital along the axis of Vzz holds 0.67 electrons, and the two across it 0.72 each on average. These counts move charge from anions to cations, so they compare only between sites with like neighbours, and to about 0.03 electron. In our tests an imbalance of under 0.2 electron followed the gradient poorly.", "At Ba, Ge1 and Ge2, a coarser mesh of k-points may change the gradient by up to a quarter, or by 0.04 × 10²¹ V/m² where it is small."]}, "run_times": {"this_property": ["r²SCAN single point with electric field gradients, 2 runs (20 atoms): 17 s (192 k-points) and 43 s (576 k-points) on 16 vCPUs (AMD EPYC).", "r²SCAN single point (20 atoms, 192 k-points): 27 s on 16 vCPUs (AMD EPYC).", "Together these used 23 vCPU-minutes."]}}